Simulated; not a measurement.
{"formula": "BaSrIn6", "space_group": "Pmm2", "property": "plasma frequency and Fermi velocity", "method": {"name": "r²SCAN", "program": "The DFT code and BoltzTraP2 26.3.1", "known_error": "In our tests on 28 metals, its plasma frequencies missed the measured ones by 13% in the median and were mostly too high, most of all in the magnets Fe and FeSn, at 1.7 and 2.6 times the measured."}, "notes": ["BoltzTraP2 interpolated the bands from 385 irreducible k-points. The sums over the Fermi surface are at 300 K, without spin–orbit coupling. The plasma frequency is Drude's, unscreened. All electrons are taken to have one mean free path λ, which isn't calculated. Correlations that make electrons heavier are left out."], "structure": {"cell": {"a": 4.911, "b": 6.72, "c": 7.374}, "sites": [["Ba", "1a", 0, 0, 0], ["Sr", "1d", 0.5, 0.5, 0.1805], ["In", "1b", 0, 0.5, 0.8288], ["In", "1c", 0.5, 0, 0.3511], ["In", "2g", 0, 0.268, 0.4566], ["In", "2h", 0.5, 0.2362, 0.7219]], "relaxed_in": "r²SCAN", "starting_structure": "a calculated one from the Alexandria database"}, "values": {"plasma_frequency_eV": 4.42, "rms_fermi_velocity_1e5_m_per_s": 7.97, "resistivity_times_mean_free_path_1e-16_ohm_m2": 21.8, "lowest_plasma_frequency_eV": 1.59, "highest_plasma_frequency_eV": 5.83, "resistivity_times_mean_free_path_along_best_axis_1e-16_ohm_m2": 14.4, "resistivity_times_mean_free_path_along_worst_axis_1e-16_ohm_m2": 101}, "ground_state": {"method": "r²SCAN", "program": "dft", "energy_above_hull_meV_per_atom": 96, "magnetic_order": "none"}, "notes_on_the_results": {"notes": ["The plasma frequency is 5.83 eV along b, 4.71 along a and 1.59 along c, with a root mean square of 4.42. On their own k-mesh, these sums have 0.36 states per eV and atom at the Fermi level.", "The resistivity times λ is 14.4 × 10⁻¹⁶ Ω m² along b, 17.2 along a and 101 along c, with a harmonic mean of 21.8."]}, "run_times": {"this_property": ["r²SCAN single point with band energies (8 atoms, 200 k-points, bands at 69 k-points): 18 s on 4 vCPUs (AMD EPYC).", "r²SCAN single point with band energies, 4 runs (8 atoms, 200 k-points): from 12 s (bands at 156 k-points) to 34 s (bands at 320 k-points) on 16 vCPUs, summing to 82 s.", "BoltzTraP2, band interpolation and Boltzmann transport, 3 runs (8 atoms): from 4 s (4 bands, 69 irreducible k-points) to 6 s (5 bands, 385 irreducible k-points) on 4 vCPUs (AMD EPYC), summing to 15 s.", "Together these used 24 vCPU-minutes."]}}